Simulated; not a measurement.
{"formula": "Cs2Ni3Te4", "space_group": "Fmmm", "property": "Bader charges", "method": {"name": "r²SCAN+rVV10, with Bader's analysis of the density", "program": "our DFT code", "known_error": "In our tests on over 100 crystals, our DFT code's and VASP's mean charges of an element differed by 0.01 e in the median, and by about 0.3 e at most, in perchlorates, where our DFT code's match a calculation with all the electrons."}, "notes": ["A Bader charge is not an oxidation state: in a salt it's usually smaller, and in an alloy it also counts how the atoms share the space.", "Our own script averages the atoms' charges, and gives any maximum of the density on a bond between two like atoms of a non-metal or metalloid to those atoms.", "The values leave out spin–orbit coupling.", "The remaining notes are on the crystal's structure and ground state.", "Without spin–orbit coupling, a narrow gap in r²SCAN+rVV10 of a compound of Sb, Te, Hg or Tl can be too wide as well as too narrow."], "values": {"mean_charges_e": {"Cs": 0.75, "Ni": 0.06, "Te": -0.42}, "mean_basin_volumes_Å3": {"Cs": 37.4, "Ni": 16.8, "Te": 37.5}}, "structure": {"cell": {"a": 6.599, "b": 11.396, "c": 14.622}, "sites": [["Cs", "8i", 0, 0, 0.3517], ["Ni", "4a", 0, 0, 0], ["Ni", "8e", 0.25, 0.25, 0], ["Te", "16m", 0, 0.1669, 0.1111]], "relaxed_in": "r²SCAN+rVV10", "starting_structure": "a calculated one from the Open Quantum Materials Database"}, "ground_state": {"method": "r²SCAN+rVV10", "program": "our DFT code", "energy_above_hull_meV_per_atom": 26, "magnetic_order": "none"}, "run_times": {"this_property": ["Our DFT code, r²SCAN+rVV10 single point with Bader charges (9 atoms, 189 k-points): 71 s on 4 vCPUs (Intel Xeon)."]}}